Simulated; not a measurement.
{"formula": "PrBi2O4Cl", "space_group": "P4/mmm", "property": "effective masses", "method": {"name": "r²SCAN without spin–orbit coupling or phonons, as the bare bands' conductivity masses, averaged over each edge's carriers at 300 K", "program": "Our DFT code and BoltzTraP2 26.3.1", "known_error": "We have no test with 4f electrons in the core, and in our tests against HSE06 with spin–orbit coupling, r²SCAN's mean masses were 8% off for the electrons of 12 semiconductors and 13% off for the holes of nine, which were mostly too light."}, "notes": ["A carrier's mass is the harmonic mean over directions.", "The distance to the next band is the least at one k-point, among the states within 0.1 eV of the edge.", "Spin–orbit coupling on its heavy atoms can change the masses markedly.", "Real 4f levels, which are left out, can lie within the gap, and then take the place of a band edge.", "The remaining notes are on the crystal's structure and ground state.", "Pr is calculated as trivalent, with its 4f electrons held in the core, so their moment and levels are left out. Its PAW file is pslibrary's, regenerated with an added f projector that was set by agreement with VASP.", "Pr's filled 4f level can really lie above the anions' bands, and narrow the gap greatly.", "The gap in r²SCAN is typically 20 to 30% too narrow, by our tests.", "With spin–orbit coupling a gap in r²SCAN is usually too narrow, so it needn't be nearer the real one than the gap without.", "The ground state's values with spin–orbit coupling are our DFT code's without it, plus the changes that VASP finds in r²SCAN, since our DFT code can't add it with our PAW files that hold 4f electrons in the core."], "caution": "The crystal's structure or ground state is in some doubt; see the notes after the results.", "values": {"electron_mass_mₑ": 0.31, "electron_masses_by_direction_mₑ": {"in the ab plane": 0.25, "along c": 0.54}, "electron_density_of_states_mass_mₑ": 0.32, "effective_density_of_conduction_states_at_300_K_per_cm3": 4.5e+18, "conduction_bottom_at": "Γ", "distance_to_the_next_conduction_band_eV": 2.23, "hole_mass_mₑ": 1.2, "hole_masses_by_direction_mₑ": {"in the ab plane": 0.98, "along c": 2.1}, "hole_density_of_states_mass_mₑ": 2.5, "effective_density_of_valence_states_at_300_K_per_cm3": 1e+20, "valence_top_at": "R", "distance_to_the_next_valence_band_eV": 0.29}, "structure": {"cell": {"a": 3.94, "c": 9.119}, "sites": [["Pr", "1a", 0, 0, 0], ["Bi", "2h", 0.5, 0.5, 0.282], ["O", "4i", 0, 0.5, 0.1642], ["Cl", "1b", 0, 0, 0.5]], "relaxed_in": "r²SCAN", "starting_structure": "a measured one from the Crystallography Open Database"}, "ground_state": {"method": "r²SCAN", "program": "our DFT code", "energy_above_hull_meV_per_atom": 0, "magnetic_order_without_4f_moments": "none"}, "notes_on_the_results": {"notes": ["The remaining notes are on the crystal's structure and ground state.", "The ground state's band edges weren't searched for again with spin–orbit coupling, so its gap with that may be too wide."]}, "run_times": {"this_property": ["Our DFT code, r²SCAN single point with band energies, 2 runs (8 atoms, 64 k-points): 7 s (bands at 50 k-points) and 9 s (bands at 60 k-points) on 4 vCPUs (AMD EPYC).", "Our DFT code, r²SCAN single point with band energies, 4 runs (8 atoms, 64 k-points): from 7 s (bands at 259 k-points) to 10 s (bands at 320 k-points) on 16 vCPUs (AMD EPYC), summing to 33 s.", "BoltzTraP2, band interpolation and Boltzmann transport (8 atoms, 4 bands, 578 irreducible k-points): 24 s on 4 vCPUs (AMD EPYC).", "Together these used 11 vCPU-minutes."]}}